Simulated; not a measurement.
{"formula": "Y6RuIn2", "space_group": "Pmm2", "property": "magnetic moments under pressure", "method": {"name": "r²SCAN, from cells of slightly less and more volume with the shape and atoms relaxed, at 0 K", "program": "dft", "known_error": "In our tests of r²SCAN on three strongly magnetic metals, the net moment's fall with pressure was within 12% of the measured one in two of them, but three times too small in YFe₂, and in 29 crystals whose d ln m/d ln V was 1 or more, another meta-GGA found no magnetic order in half, and typically differed by a factor of two in the rest."}, "notes": ["The remaining notes are on the crystal's structure and ground state.", "r²SCAN can give a metal moments that are too large, or that the real one lacks, and can choose the wrong order."], "caution": "Some of these results are doubtful; see the notes after them.", "structure": {"cell": {"a": 3.926, "b": 14.882, "c": 8.582}, "sites": [["Y", "1a", 0, 0, 0], ["Y", "1b", 0, 0.5, 0.4981], ["Y", "1c", 0.5, 0, 0.3584], ["Y", "1d", 0.5, 0.5, 0.8649], ["Y", "2g", 0, 0.1983, 0.4008], ["Y", "2g", 0, 0.2987, 0.899], ["Y", "2h", 0.5, 0.1178, 0.7193], ["Y", "2h", 0.5, 0.379, 0.2176], ["Ru", "1a", 0, 0, 0.5854], ["Ru", "1b", 0, 0.5, 0.1181], ["In", "2h", 0.5, 0.1661, 0.0992], ["In", "2h", 0.5, 0.333, 0.6003]], "relaxed_in": "r²SCAN", "starting_structure": "a calculated one from the Alexandria database"}, "values": {"log_moment_slope_with_log_volume": -0.63, "hydrostatic_bulk_modulus_GPa": 57.2}, "ground_state": {"method": "r²SCAN", "program": "dft", "energy_above_hull_meV_per_atom": 34, "magnetic_order": "ferromagnetic", "kind_of_order_is_decided_in_this_method": false}, "notes_on_the_results": {"notes": ["With 2% less and more volume (steps of 0.02 in ln V), and the shape and atoms relaxed, in the same magnetic order, the pressure changes by +1.19 and −1.10 GPa, which is a bulk modulus of 57.2 GPa. Each 1% of volume changes a by 0.32%, b by 0.32% and c by 0.35%.", "The integral of the spin density's size, which is 0.35 μB per atom, changes by +1.41% when squeezed and by −1.12% when stretched, so d ln m/d ln V is −0.63. The net moment changes by +0.126 and −0.113 μB per formula unit.", "Its elastic constants didn't settle whether the structure is mechanically stable, and these results are for it with its symmetry kept.", "The remaining notes are on the crystal's structure and ground state.", "The crystal's relaxation began in space group P-62m with 9 atoms in the primitive cell, and didn't keep that symmetry.", "The magnetic order is undecided, since the lowest states are too close to rank with confidence."]}, "run_times": {"this_property": ["r²SCAN relaxation in a fixed cell, 8 runs (18 atoms, 168 k-points, spin-polarised): from 4.0 min (3 steps) to 7.8 min (4 steps) on 16 vCPUs (AMD EPYC), summing to 45 min."]}}